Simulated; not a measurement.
{"material": "GaN with Sc on 50% of the cation sites, as a (0001) film at -1% biaxial strain", "wanted": "its permittivity, stiffness and piezoelectric constants", "series": ["GaN with n Sc on cation sites, in a cell of 48 formula units, as a film at -1% strain: the number n changes", "GaN with 24 Sc on cation sites, in a cell of 48 formula units, as a film: the strain changes"], "method": "Plane-wave PAW DFT in our DFT code, at 0 K, in a neutral periodic cell of 48 formula units, Ga24Sc24N48, with a smooth cutoff centred at 570 eV (510 in HSE06). Structures were searched with the learned potential PET-MAD, and relaxed on the forces of r²SCAN+rVV10. The cations are in one fixed quasi-random arrangement. The film is a bulk cell with no surfaces, whose plane is held at this strain from the same composition's stress-free wurtzite phase (positive is tensile). Its height is free. Values in r²SCAN, PBEsol and LDA are each relaxed again in that functional, on its own lattice. Gaps are between the last filled and the first empty level on four k-points that include Γ, after a search for lower electronic states, and HSE06's are on the r²SCAN+rVV10 structures. Optical permittivities and Born charges are by perturbation theory, on k-points that our DFT code refines. The ions' harmonic response, the stiffness and the Berry phases are by finite differences on a shifted 2×2×2 k-mesh.", "definitions": "Permittivities are relative and at fixed strain, stiffnesses are at fixed field, and piezoelectric constants are the proper ones. All are those of one domain, with no part from moving walls, hopping defects or a change of phase. Axis 3 is c, from a cation to the anion that it bonds along c, and the tensors are averaged about it. d33f = e33/C33 and e31f = e31 − e33·C13/C33 are a clamped film's, kt² = e33²/(e33² + ε₀·ε33·C33), and the sound speed is the longitudinal one at open circuit. Stiffnesses are the slopes of the stress in the strained state, and C13 is that of σ3. The effective polar frequency is that at which one vibration with all the Born charges' strength would give the ions' part of the permittivity. The shifts are means along axis 3, for a field or a strain along it, and linearity is tested only there. Coordinations are Hoppe's effective ones.", "known_errors": ["Mean errors of r²SCAN+rVV10 against measurements at room temperature, with marks that were set beforehand: undoped wurtzites' stiffness, 5% on 15 values (mark 10%); undoped wurtzites' piezoelectric constants, 17% on 6 values (mark 20%); undoped wurtzites' static permittivity, 8% on 5 values (mark 15%); d33 in wurtzite alloys other than AlScN, 57% on 4 values (mark 30%), which misses; their gain in d33, 37% on 6 changes with doping (mark 50%); wurtzites' optical permittivity, 12% on 11 values (mark 10%) and 37% on 5 changes with doping (mark 50%), which misses.", "For GaN alone, the sizes were off by these amounts: static permittivity +0 to +1% (2 values); stiffness −2 to +5% (5 values); optical permittivity +1% (1 value).", "Most alloys' measured values are films' or resonators', and laboratories differ by up to about half, so that error may not all be the method's. Strained films, GaN's piezoelectric constants and hosts other than AlN, GaN and ZnO weren't checked against measurements.", "Against denser k-meshes, in three alloys, the semilocal permittivities, stiffnesses and e33 moved by 0.2% at most, and the shears' e by under 2%.", "In 8 polar cells VASP, along our DFT code's patterns of shifts, differed on average by 12.6% in the ions' part of ε33, 1.2% in e33 and 0.3% in C33.", "In 12 nitride alloys, the standard deviation between two or three quasi-random arrangements was 0 to 8% in e33, 1 to 12% in d33f and 0 to 5% in ε33."], "phases": {"wurtzite": {"static_permittivity_33": {"r²SCAN+rVV10": 14.41, "r²SCAN": 14.26, "PBEsol": 15.19, "LDA": 15.19}, "static_permittivity_11": {"r²SCAN+rVV10": 10.92, "r²SCAN": 10.97, "PBEsol": 11.55, "LDA": 11.31}, "optical_permittivity_33": {"r²SCAN+rVV10": 6.08, "r²SCAN": 6.05, "PBEsol": 6.65, "LDA": 6.61}, "optical_permittivity_11": {"r²SCAN+rVV10": 5.85, "r²SCAN": 5.82, "PBEsol": 6.35, "LDA": 6.32}, "e33_C_per_m2": {"r²SCAN+rVV10": 2.25, "r²SCAN": 2.05, "PBEsol": 2.23, "LDA": 2.52}, "e31_C_per_m2": {"r²SCAN+rVV10": -0.63, "r²SCAN": -0.59, "PBEsol": -0.62, "LDA": -0.66}, "e15_C_per_m2": {"r²SCAN+rVV10": -0.24, "r²SCAN": -0.23, "PBEsol": -0.24, "LDA": -0.25}, "d33f_pm_per_V": {"r²SCAN+rVV10": 12.91, "r²SCAN": 11.2, "PBEsol": 13.44, "LDA": 15.58}, "e31f_C_per_m2": {"r²SCAN+rVV10": -2.35, "r²SCAN": -2.04, "PBEsol": -2.35, "LDA": -2.82}, "thickness_coupling_kt2_percent": {"r²SCAN+rVV10": 18.6, "r²SCAN": 15.4, "PBEsol": 18.2, "LDA": 22.6}, "C33_GPa": {"r²SCAN+rVV10": 175, "r²SCAN": 183, "PBEsol": 166, "LDA": 162}, "C11_GPa": {"r²SCAN+rVV10": 270, "r²SCAN": 269, "PBEsol": 259, "LDA": 273}, "C12_GPa": {"r²SCAN+rVV10": 153, "r²SCAN": 148, "PBEsol": 148, "LDA": 160}, "C13_GPa": {"r²SCAN+rVV10": 133, "r²SCAN": 130, "PBEsol": 129, "LDA": 139}, "C44_GPa": {"r²SCAN+rVV10": 76, "r²SCAN": 75, "PBEsol": 71, "LDA": 75}, "sound_speed_along_c_km_per_s": {"r²SCAN+rVV10": 6.75, "r²SCAN": 6.8, "PBEsol": 6.55, "LDA": 6.57}, "gap_eV": {"r²SCAN+rVV10": 3.22, "r²SCAN": 3.25, "PBEsol": 2.77, "LDA": 2.89, "HSE06": 4.01}, "lattice_constants_A": {"r²SCAN+rVV10": [3.349, 5.182], "r²SCAN": [3.35, 5.214], "PBEsol": [3.347, 5.176], "LDA": [3.325, 5.1]}, "what_explains_them_in_r²SCAN+rVV10": {"c_over_a": 1.547, "mean_u": 0.3923, "least_and_most_buckling_of_a_column_A": [0.45, 0.65], "volume_per_cation_site_A3": 25.17, "density_g_per_cm3": 4.707, "by_element": {"Ga": {"coordination": 4.0, "bond_A": 1.961, "bader_charge_e": 1.64, "born_charge_11_33_e": [2.75, 2.84], "shift_against_N_pm_per_MV_per_cm": 0.3, "shift_against_N_pm_per_percent_of_strain": 0.82}, "Sc": {"coordination": 4.0, "bond_A": 2.079, "bader_charge_e": 1.88, "born_charge_11_33_e": [3.06, 3.28], "shift_against_N_pm_per_MV_per_cm": 0.45, "shift_against_N_pm_per_percent_of_strain": 2.29}, "N": {"coordination": 3.9, "bond_A": 2.011, "bader_charge_e": -1.76, "born_charge_11_33_e": [-2.91, -3.06]}}, "mean_stress_in_the_plane_GPa": -2.0, "effective_polar_frequency_11_33_per_cm": [543, 446], "ions'_part_of_the_permittivity_33": {"linear": 8.33, "between fields of ±1 MV/cm": 8.34}, "with_the_ions_clamped": {"e33_C_per_m2": -0.85, "C33_GPa": 324}, "ions'_part_of_e33_C_per_m2": {"linear": 3.11, "between strains of ±0.5%": 3.11}}}}, "changes": {"from": "GaN with Sc on 50% of the cation sites, as a (0001) film at 0% biaxial strain", "the wurtzite phase's static permittivity along c": {"r²SCAN+rVV10": -1.19, "r²SCAN": -1.07, "PBEsol": -1.28, "LDA": -1.42, "methods_agree_on_the_sign": "yes"}, "the wurtzite phase's e33, in C/m²": {"r²SCAN+rVV10": -0.5, "r²SCAN": -0.47, "PBEsol": -0.53, "LDA": -0.56, "methods_agree_on_the_sign": "yes"}, "the wurtzite phase's d33 with its plane clamped, in pm/V": {"r²SCAN+rVV10": -5.49, "r²SCAN": -4.86, "PBEsol": -6.26, "LDA": -6.76, "methods_agree_on_the_sign": "yes"}, "the wurtzite phase's thickness coupling kt², in %": {"r²SCAN+rVV10": -8.2, "r²SCAN": -7.6, "PBEsol": -8.9, "LDA": -9.3, "methods_agree_on_the_sign": "yes"}, "the wurtzite phase's C33, in GPa": {"r²SCAN+rVV10": 25, "r²SCAN": 26, "PBEsol": 26, "LDA": 24, "methods_agree_on_the_sign": "yes"}}, "r²SCAN+rVV10_structure_of_the_wurtzite_phase": {"cell_A": [[10.047, 0.0, 0.0], [0.0, 11.602, 0.0], [0.0, 0.0, 10.365]], "fractional_positions": {"Ga": "0.9950 0.0044 0.0011; 0.1662 0.2436 0.9997; 0.9971 0.0077 0.5035; 0.1548 0.2537 0.5051; 0.9955 0.1734 0.7546; 0.1604 0.4121 0.7542; 0.9939 0.6634 0.2565; 0.9923 0.4939 0.5087; 0.9956 0.6605 0.7478; 0.3365 0.1746 0.2604; 0.5029 0.4127 0.2588; 0.5100 0.2508 0.5061; 0.5095 0.9198 0.2549; 0.5036 0.9212 0.7502; 0.8338 0.2504 0.9988; 0.6711 0.0042 0.5058; 0.8333 0.2500 0.5090; 0.6720 0.1680 0.7531; 0.8312 0.4145 0.7525; 0.6659 0.4947 0.0012; 0.8324 0.9126 0.2598; 0.6768 0.4988 0.5046; 0.8324 0.7422 0.5036; 0.6759 0.6623 0.7563", "Sc": "0.9970 0.1649 0.2468; 0.1608 0.4125 0.2447; 0.9948 0.4956 0.9883; 0.1608 0.7497 0.0022; 0.1600 0.9205 0.2452; 0.1544 0.7507 0.4948; 0.1645 0.9217 0.7511; 0.3367 0.0073 0.0076; 0.5007 0.2532 0.9956; 0.3373 0.0047 0.4844; 0.3313 0.1685 0.7360; 0.5065 0.4189 0.7403; 0.3353 0.4951 0.0012; 0.5020 0.7511 0.9867; 0.3361 0.6684 0.2545; 0.3290 0.4912 0.4932; 0.5118 0.7528 0.5073; 0.3280 0.6649 0.7424; 0.6764 0.0001 0.9947; 0.6659 0.1642 0.2515; 0.8287 0.4181 0.2507; 0.8396 0.7518 0.9964; 0.6676 0.6671 0.2444; 0.8368 0.9176 0.7335", "N": "0.9834 0.9964 0.1900; 0.1746 0.2396 0.1889; 0.9945 0.1689 0.4480; 0.1483 0.4122 0.4444; 0.0021 0.0167 0.6905; 0.1517 0.2551 0.6924; 0.9982 0.1683 0.9461; 0.1660 0.4037 0.9458; 0.9949 0.5075 0.1877; 0.1574 0.7450 0.2084; 0.9864 0.6542 0.4457; 0.1544 0.9250 0.4458; 0.9974 0.4954 0.7012; 0.1518 0.7494 0.6968; 0.0003 0.6638 0.9338; 0.1616 0.9254 0.9586; 0.3449 0.0082 0.2162; 0.4942 0.2535 0.1991; 0.3325 0.1855 0.4543; 0.5158 0.4128 0.4518; 0.3412 0.9938 0.6881; 0.5127 0.2464 0.6953; 0.3271 0.1716 0.9357; 0.5072 0.4212 0.9381; 0.3402 0.4943 0.2095; 0.4994 0.7614 0.1924; 0.3358 0.6686 0.4593; 0.5171 0.9222 0.4434; 0.3213 0.4911 0.6949; 0.5130 0.7518 0.7109; 0.3288 0.6646 0.9456; 0.5020 0.9232 0.9377; 0.6730 0.9913 0.1970; 0.8311 0.2517 0.1864; 0.6718 0.1666 0.4524; 0.8333 0.4111 0.4529; 0.6619 0.0069 0.6956; 0.8323 0.2517 0.6978; 0.6755 0.1707 0.9429; 0.8215 0.4091 0.9412; 0.6546 0.4952 0.1893; 0.8418 0.7538 0.1986; 0.6751 0.6591 0.4448; 0.8350 0.9146 0.4554; 0.6805 0.5051 0.6918; 0.8347 0.7395 0.6931; 0.6737 0.6556 0.9470; 0.8460 0.9201 0.9314"}}, "run_times": ["one phase's search with PET-MAD, and its r²SCAN+rVV10 relaxations in our DFT code (96 atoms): 161 s on 4 vCPUs (AMD EPYC).", "one phase's search with PET-MAD, and its r²SCAN+rVV10 relaxations in our DFT code (96 atoms): 159 s on 8 vCPUs (AMD EPYC).", "one phase's r²SCAN+rVV10 relaxations in our DFT code as a clamped film, with starts and steps from PET-MAD (96 atoms): 125 s on 8 vCPUs (AMD EPYC).", "r²SCAN+rVV10 relaxations and responses to fields and strains, for 1 phase, in our DFT code (96 atoms): 122 s on one H200.", "the phases relaxed again in r²SCAN, in our DFT code, with steps from PET-MAD (96 atoms): 129 s on 8 vCPUs (AMD EPYC).", "r²SCAN relaxations and responses to fields and strains, for 1 phase, in our DFT code (96 atoms): 82 s on one H200.", "the phases relaxed again in PBEsol, in our DFT code, with steps from PET-MAD (96 atoms): 94 s on 8 vCPUs (AMD EPYC).", "PBEsol relaxations and responses to fields and strains, for 1 phase, in our DFT code (96 atoms): 63 s on one H200.", "the phases relaxed again in LDA, in our DFT code, with steps from PET-MAD (96 atoms): 111 s on 8 vCPUs (AMD EPYC).", "LDA relaxations and responses to fields and strains, for 1 phase, in our DFT code (96 atoms): 54 s on one H200.", "HSE06 single points in our DFT code, with a search for lower electronic states (96 atoms): 11 s on one H200."]}